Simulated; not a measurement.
{"conductor": "WSi2 (C11b)", "space_group": "I4/mmm (139)", "shape": "a free-standing wire along [110]", "atoms_in_the_bare_cut's_repeat": "W3Si6", "nominal_diameter_nm_at_r²SCAN's_lattice": 0.58, "series": ["The wires of WSi2 (C11b) along [110]"], "about": "The ballistic conductance counts the channels that are open along the current, with the atoms at rest. It's the most that this perfect periodic structure could pass, with ideal contacts, and isn't a resistivity: a real line conducts far less once it's longer than a mean free path, and roughness can scatter its surface's states most.", "method": "Plane-wave PAW DFT in VASP, in r²SCAN, PBEsol and RPBE, at 450 eV, with the datasets Si and W_sv, about 11 Å of vacuum and no dipole correction. The structure is r²SCAN's, and in PBEsol and RPBE it's scaled evenly to that method's own bulk volume, without being relaxed again. The self-consistent run, which gives the work function, has a Gaussian smearing of 0.06 eV, and k-points that span 60 Å or more. In its fixed potential we took the bands and their slopes at 82 k-points in r²SCAN, on a mesh that is 5 times as fine near the Fermi level. Our own script then continued each level linearly across its cell of that mesh, found the chemical potential at 300 K, and averaged the number of open channels over the electrons' energies. The bulk's values are calculated likewise, along the same direction. The nominal diameter and cross-section are those of a cylinder that holds the conductor's atoms at the bulk's mean volume for an atom. The excess energy is at 0 K, over as much of the bulk crystal as its atoms make. 1 fΩ m² is 10⁻¹⁵ Ω m², and one quantum is 77.5 µS.", "structure_found_by": "Of the round cuts of about this diameter through the crystal, we took the one that breaks the fewest bonds for its girth and keeps near the formula, by a count of bonds and not by DFT. It keeps r²SCAN's bulk lattice along its axis, in the shortest repeat. PBEsol relaxed all its atoms, both as cut and from a shaken start with no symmetry. The shaken one ended no lower, to within 5 meV, so r²SCAN then relaxed the other. Longer repeats and other packings weren't searched, so it needn't be the lowest form, and a real wire might reconstruct or break up. r²SCAN's relaxation has 0.1 eV of smearing, and k-points that span 40 Å or more. With those it also tried a start with parallel moments and one with mixed signs. The cell is 0.142 eV lower with moments, so it was relaxed again with them, and the other methods start from those. Each method's final run also started from larger moments, whose state is taken, with no further relaxation, if it's over 3 meV lower. r²SCAN was also searched again with its final run's settings, from parallel and mixed moments, and the lowest settled state is taken if it's over 3 meV lower, in that method alone and with no further relaxation. Another magnetic order may be lower still.", "tests": "Our sums gave free electrons' exact conductance within 1% in one, two and three dimensions, but they can miscount at a node or a small gap, usually upwards, unless the mesh there is very fine. Several metals' bulk conductances are within about 1% of those that a second code, our DFT code, gave by another method, and CoSi's and CuAl2's within 3%. A finer mesh moved most tested bulks' by at most about 1%. In six wires, of Cu, Ru, Mo, NiAl, CoSi and NbAs, a cutoff of 600 eV, 5 Å more vacuum or denser k-points in the self-consistent run moved r²SCAN's conductance by at most 1.3%, its excess energy by 0.2% and its work function by 0.09 eV (2%). Two other settings matter more. ", "lab_check": "The conductance hasn't been checked against measurements. The work functions missed our check, on 24 clean faces of ten elements, in films of 1.5 nm or more, against Derry, Kern and Worth's recommended values (as arXiv:1902.07811 quotes them). On average r²SCAN's were 0.28 eV (5.9%) off, PBEsol's 0.20 eV (4.2%) and RPBE's 0.41 eV (8.7%), mostly too low, where our mark was 5%. Their changes between faces were 38 to 43% off, against a mark of 35%, though about 89% had the right sign.", "doubts": ["Some of these results are doubtful; see the notes after them."], "results": {"r²SCAN": {"ballistic_conductance_along": {"[110]": {"in_quanta_of_2e2_over_h": 3.24, "per_area_of_the_cross_section_per_fOhm_m2": 0.944, "the_bulk's_per_fOhm_m2": 0.131, "over_the_bulk's": 7.2, "quanta_with_the_chemical_potential_shifted_by_eV": {"-0.2": 2.53, "-0.1": 2.94, "+0.1": 3.8, "+0.2": 3.06}, "percent_in_the_up_spin": 77, "conductivity_over_the_bulk's_if_all_states_had_one_lifetime": 6.15}}, "density_of_states_at_the_chemical_potential_per_eV_and_atom_of_the_conductor": 0.411, "the_bulk's_density_of_states": 0.0638, "work_function_eV": 4.7, "excess_energy_eV_per_atom": 1.27, "excess_energy_per_nominal_surface_J_m2": 2.2, "moments_in_the_atoms'_spheres_muB": {"least": 0.0, "most": 0.44, "sum": 1.23}}, "PBEsol": {"lengths_scaled_by": 0.9988, "ballistic_conductance_along": {"[110]": {"in_quanta_of_2e2_over_h": 3.89, "per_area_of_the_cross_section_per_fOhm_m2": 1.14, "the_bulk's_per_fOhm_m2": 0.138, "over_the_bulk's": 8.26, "quanta_with_the_chemical_potential_shifted_by_eV": {"-0.2": 1.64, "-0.1": 2.63, "+0.1": 4.48, "+0.2": 4.55}, "percent_in_the_up_spin": 51, "conductivity_over_the_bulk's_if_all_states_had_one_lifetime": 6.35}}, "density_of_states_at_the_chemical_potential_per_eV_and_atom_of_the_conductor": 1.05, "the_bulk's_density_of_states": 0.073, "work_function_eV": 4.77, "excess_energy_eV_per_atom": 1.394, "excess_energy_per_nominal_surface_J_m2": 2.42, "moments_in_the_atoms'_spheres_muB": {"least": 0.0, "most": 0.22, "sum": 0.57}}, "RPBE": {"lengths_scaled_by": 1.0097, "ballistic_conductance_along": {"[110]": {"in_quanta_of_2e2_over_h": 4.27, "per_area_of_the_cross_section_per_fOhm_m2": 1.22, "the_bulk's_per_fOhm_m2": 0.133, "over_the_bulk's": 9.18, "quanta_with_the_chemical_potential_shifted_by_eV": {"-0.2": 1.76, "-0.1": 2.41, "+0.1": 4.5, "+0.2": 4.01}, "percent_in_the_up_spin": 58, "conductivity_over_the_bulk's_if_all_states_had_one_lifetime": 6.86}}, "density_of_states_at_the_chemical_potential_per_eV_and_atom_of_the_conductor": 1.01, "the_bulk's_density_of_states": 0.0739, "work_function_eV": 4.62, "excess_energy_eV_per_atom": 1.122, "excess_energy_per_nominal_surface_J_m2": 1.91, "moments_in_the_atoms'_spheres_muB": {"least": 0.0, "most": 0.33, "sum": 0.85}}, "PBEsol+SOC": {"no_result": "It's magnetic in PBEsol, and we added spin–orbit coupling only where there are no moments."}}, "agreement_on_the_conductance_per_area": {"[110]": {"range_across_methods_as_percent_of_their_mean": 25, "it_is": "above the bulk's in every method"}}, "inside_the_wire": {"about": "In r²SCAN. The shares of the conductance along [110] weigh each state by its projections on the atoms' spheres, which favour d orbitals.", "a_bond_joins_atoms_of_the_ideal_cut_within_A": 3.13, "percent_of_the_bulk's_bonds_lost": 47, "mean_change_in_a_bond's_length_percent": 2.6, "widest_distance_across_between_nuclei_A": 5.2, "percent_of_atoms_that_lost_a_bond": 100, "percent_of_the_conductance_on_those": 100}, "structure_in_r²SCAN": {"repeat_A": [[4.5451, 0.0, 0.0]], "currents'_directions": {"[110]": [1.0, 0.0, 0.0]}, "atoms_A": [["W", 0.0, 3.747, 6.151], ["Si", 2.273, 4.689, 8.756], ["Si", 2.272, 3.375, 5.121], ["W", 2.273, 5.503, 6.427], ["Si", 0.0, 5.661, 7.886], ["Si", 0.0, 3.384, 8.708], ["W", 2.273, 2.574, 7.485], ["Si", 0.0, 6.3, 5.617], ["Si", 0.0, 1.443, 7.372]], "their_moments_muB": [0.06, 0.16, 0.05, 0.45, 0.03, 0.03, 0.45, 0.0, 0.0]}, "notes_on_the_results": {"doubts": ["An atom moved by 1.3 Å from the ideal cut, so this has partly rebuilt itself, and may no longer have the named faces or the crystal's packing.", "It has moments in r²SCAN, unlike the bulk in these runs. r²SCAN tends to overestimate a metal's moments, so they may be too large or spurious."]}, "run_times": ["r²SCAN relaxation of a bulk crystal, in VASP, 2 runs (3 atoms): 59 to 133 s each on 16 vCPUs (AMD EPYC, Intel Xeon).", "r²SCAN bands of a bulk crystal, in VASP (3 atoms): 1,541 s on 32 vCPUs (Intel Xeon).", "PBEsol relaxation of a bulk crystal, in VASP, 2 runs (3 atoms): 16 to 63 s each on 16 vCPUs (AMD EPYC, Intel Xeon).", "PBEsol bands of a bulk crystal, in VASP (3 atoms): 377 s on 32 vCPUs (Intel Xeon).", "RPBE relaxation of a bulk crystal, in VASP, 2 runs (3 atoms): 25 to 100 s each on 16 vCPUs (AMD EPYC, Intel Xeon).", "RPBE bands of a bulk crystal, in VASP (3 atoms): 729 s on 32 vCPUs (AMD EPYC).", "PBEsol bands with spin–orbit coupling of a bulk crystal, in VASP (3 atoms): 2,118 s on 32 vCPUs (Intel Xeon).", "PBEsol relaxation of a wire, in VASP, which ended unfinished (9 atoms): 523 s on 16 vCPUs (Intel Xeon).", "PBEsol relaxation of a wire, in VASP, 2 runs (9 atoms): 54 to 438 s each on 16 vCPUs (AMD EPYC, Intel Xeon).", "r²SCAN relaxation of a wire, in VASP, 2 runs (9 atoms): 197 to 372 s each on 16 vCPUs (AMD EPYC).", "r²SCAN single point of a wire, in VASP, 5 runs (9 atoms): 121 to 454 s each on 16 vCPUs (AMD EPYC, Intel Xeon).", "r²SCAN relaxation of a wire, in VASP, which ended unfinished, 2 runs (9 atoms): 614 to 750 s each on 16 vCPUs (AMD EPYC).", "r²SCAN bands of a wire, in VASP (9 atoms): 1,747 s on 16 vCPUs (AMD EPYC).", "r²SCAN single point of a bulk crystal, in VASP (3 atoms): 229 s on 16 vCPUs (Intel Xeon).", "PBEsol bands of a wire, in VASP (9 atoms): 718 s on 16 vCPUs (AMD EPYC).", "PBEsol single point of a wire, in VASP (9 atoms): 73 s on 16 vCPUs (AMD EPYC).", "PBEsol single point of a bulk crystal, in VASP (3 atoms): 71 s on 16 vCPUs (Intel Xeon).", "RPBE bands of a wire, in VASP (9 atoms): 715 s on 16 vCPUs (AMD EPYC).", "RPBE single point of a wire, in VASP (9 atoms): 56 s on 16 vCPUs (Intel Xeon).", "RPBE single point of a bulk crystal, in VASP (3 atoms): 90 s on 16 vCPUs (Intel Xeon)."]}